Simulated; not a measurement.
{"film": "amorphous ZrSiO₄", "gas": "Ar", "method": "Plane-wave PAW DFT in VASP 6.6.1, at Γ, in fixed periodic cells with one neutral molecule or atom of the gas. The learned potential PET-MAD-S 1.6, with D3, proposed the sites and paths, and chose the optimiser's steps. Any structure here was then relaxed on r²SCAN+rVV10's own forces, with a cutoff of 400 eV and VASP's standard PAW datasets for most non-metals. Those settings also gave the vibrations, and leave multiple bonds such as N₂'s about 1% too long. Energies are single points at those structures, with more accurate datasets and a cutoff of 600 eV, in r²SCAN+rVV10, rev-vdW-DF2, PBE0-D3(BJ) and r²SCAN. The last lacks long-range dispersion, and any of them may prefer another site or path than the first's. Spin is assumed to be absent. Energies have no zero-point or thermal term, unless they say so.", "cells": "The film is modelled by 6 periodic cells, with no surface, which were chosen from 8 for a low energy, a wide gap and few dangling bonds. First the learned potential PET-MAD-S 1.6 quenched them from the melt at a median of about 70 K/ps, with springs to keep hot anions from pairing. r²SCAN, in an earlier build of our DFT code, then aged each by keeping whichever of over 100 local disturbances lowered it, and r²SCAN+rVV10 relaxed it to zero stress. This case tried 5 of them, with their atoms relaxed again in VASP.", "check_against_measurements": "This case has no verdict of its own. r²SCAN+rVV10's medians, with zero-point energy, were compared with measurements by marks that were set beforehand. Plain, melt-quenched amorphous SiO₂ passes, against silica glass. For He, Ne, H₂, O₂, Ar and N₂ the barriers to diffusion are off by 0.11 eV (14%) on average, and the permeabilities, at 200 to 1,000 °C, by a factor of 5. With Kr too, the permeabilities' activation energies are off by 0.16 eV (19%). Ar's barriers are too high, and O₂'s and N₂'s too low. SiO₂ of ordinary density that was built by bond switching is too open: its permeabilities are about 30 times too high, and their activation energies just miss their mark of 25%. A looser set of four barriers to diffusion, whose real films may differ from these cells, is off by 44%, and misses its mark of 35%. He's in amorphous ZrSiO₄ is within 1%, and water's is too low by under 10% in SiO₂ and by about a quarter in porous SiCOH, but H₂'s in hydrogenated carbon is six times too high. Against membranes that probably have pores or defects, with no mark, the activation energies of He and H₂ in SiC:H are six to eight times too high, and in the most methylated SiCOH, He's is about 20% too high and CO₂'s a third of the measured one. So a deposited film may pass a gas far more easily than these cells do.", "known_errors": "These are of the barrier to permeation in r²SCAN+rVV10, with percentages of the values' mean size. A case's cells scatter by 0.42 eV (37%) on average, as a standard deviation, so a median of five is itself rough. In cells of 22 films, nearly all of light elements, eight k-points or single points in a second code (our DFT code) each moved it by under 0.01 eV (under 1%) on average. Relaxing at the final settings moved it by 0.02 eV (1%), mostly through one cell that fell by a fifth. In the learned potential, eight copies of the cell with one molecule lowered it by 0.04 eV (3%) on average, and by up to 0.12 eV, in the 20 that converged. A harder search from another seed gave the same value, to 0.03 eV, in 24 of 28 cells, a lower one in two, a higher one in one, and no path in one. ", "film_alone": {"atoms_in_a_cell": {"O": 72, "Si": 18, "Zr": 18}, "density_g_per_cm3": 3.84, "median_gap_at_Γ_eV": {"r²SCAN+rVV10": 4.34, "rev-vdW-DF2": 3.85, "PBE0-D3(BJ)": 6.26, "r²SCAN": 4.35}}, "definitions": "A cell's path is the lowest that was found on which the gas can go on without end, in any one direction, through the periodic film. A window is a narrow place between two voids, and a top is a maximum of the energy along a path. The barrier to permeation is the highest top's energy minus the free gas's, and is negative where the whole path lies below that. The barrier to diffusion is that top's energy minus the cell's lowest site's, for a gas that has come to equilibrium among the sites. The gas has to stay whole, with no new covalent bond, though it may bind to a metal's ion, and H₂O, NH₃, HF and H₂ to any cation. Nothing here includes pinholes, cracks, grain boundaries, pores wider than a cell or transport after a reaction, any of which can carry far more in a real film. The potential searched the windows, dropping any hop in which the gas reacts, and it alone shows that a path joins up. DFT converged those of its tops that could be the highest, and their rivals, and then relaxed to both sides of the highest. A ring is a loop of the film's bonds at that top. The gas is followed in straight lines from the top to the minima on both sides, and may cross the smallest ring well before or after the top, which counts only if that ring is still whole. A larger ring is also named if one was found around the gas at the top. A top's lowest vibration is taken for the one along the path, and is left out. The gas's vibrations are harmonic, with the film held. One whose force constant is negative or under 0.05 eV/Å² is listed as soft, and is raised to that wherever it's used. The film's strain energy is that of its atoms as they stand, with the gas taken away, minus the relaxed film's. Two of the film's atoms count as bonded up to 0.33 Å beyond their covalent radii's sum, but not a metal to a metal, Si or Ge, nor two cations that only share an edge. A bond is listed as broken or made only if their distance also changes by more than 0.5 Å.", "cells_with_a_value": 5, "median_barrier_to_permeation_eV": {"r²SCAN+rVV10": 2.58, "rev-vdW-DF2": 2.7, "PBE0-D3(BJ)": 2.47, "r²SCAN": 2.86}, "methods_with_dispersion_agree_on_that": {"on_the_sign": true, "spread_eV": 0.23, "as_a_percent_of_r²SCAN+rVV10's": 9}, "median_barrier_to_diffusion_eV": {"r²SCAN+rVV10": 2.33, "rev-vdW-DF2": 2.3, "PBE0-D3(BJ)": 2.34, "r²SCAN": 2.31}, "r²SCAN+rVV10's_medians_with_the_gas's_zero-point_energy_eV": {"permeation": 2.61, "diffusion": 2.33}, "rough_permeability": {"about": "By transition-state theory at each cell's highest top alone: (kT/h) × (q_top/q_gas) × exp(−E/kT) × L²/(3V) ÷ RT. E is the barrier to permeation with no zero-point energy, L the path's repeat and V the cell's volume. q_top is the partition function of the gas's vibrations there, less the lowest, and q_gas the free ideal gas's in a unit volume, both from the bottoms of their wells. Every method takes r²SCAN+rVV10's vibrations. For a dilute gas, the flux through a film is this times the difference in pressure, divided by the thickness. It leaves out other paths and tops, tunnelling, the film's own motion and any change in the film on heating. It's therefore uncertain by a power of ten at best, and by many where the barrier is high, the film is cold or the cells differ.", "median_log10_of_mol_per_m_s_Pa": {"25 °C": {"r²SCAN+rVV10": -58.4, "rev-vdW-DF2": -60.4, "PBE0-D3(BJ)": -56.4, "r²SCAN": -63.0}, "200 °C": {"r²SCAN+rVV10": -42.1, "rev-vdW-DF2": -43.4, "PBE0-D3(BJ)": -40.8, "r²SCAN": -45.0}, "400 °C": {"r²SCAN+rVV10": -33.8, "rev-vdW-DF2": -34.7, "PBE0-D3(BJ)": -33.0, "r²SCAN": -35.9}, "900 °C": {"r²SCAN+rVV10": -25.5, "rev-vdW-DF2": -26.0, "PBE0-D3(BJ)": -25.0, "r²SCAN": -26.6}}, "r²SCAN+rVV10's_in_each_cell": {"25 °C": [-58.4, -65.0, -80.6, -50.9, -42.5], "200 °C": [-42.1, -46.3, -56.1, -37.4, -32.0], "400 °C": [-33.8, -36.8, -43.7, -30.5, -26.6], "900 °C": [-25.5, -27.2, -31.1, -23.6, -21.2]}}, "by_cell": {"cell 1": {"search": "The potential tried 72 windows and relaxed 23 hops among 27 sites, in 17,967 force calls. The path repeats after 11.1 Å. DFT was run at 3 of its 4 tops, and at 3 of rival paths.", "highest_top": {"energy_above_the_free_gas_eV": {"r²SCAN+rVV10": 2.58, "rev-vdW-DF2": 2.7, "PBE0-D3(BJ)": 2.47, "r²SCAN": 2.86}, "r²SCAN+rVV10": {"it_is": "a converged saddle", "zero-point_energy_above_the_free_gas's_eV": 0.03, "gas's_wavenumbers_per_cm": [210, 280], "nearest_contacts_Å": "Ar···O 2.59, Ar···O 2.62, Ar···O 2.62, Ar···O 2.64, Ar···Zr 2.81, Ar···Si 2.89", "gas's_Bader_charge": 0.0, "from_its_centre_to_the_untouched_film's_nearest_atom_Å": 1.68, "film's_largest_move_Å": "O 1.04", "film's_strain_energy_eV": 1.72, "film's_bonds_changed": {"made": {"Si–O": 1}}, "film's_atoms_within_4_Å_of_that_centre": "O -1.49 -2.00 -0.71; O -0.27 2.41 -0.99; O 1.70 1.77 0.92; O 0.73 -2.10 1.43; Zr 1.63 -0.19 2.28; Si -0.54 -2.80 0.46; Si 1.09 2.75 -0.25; O -1.94 0.72 -2.13; Si -0.97 1.94 -2.38; O -0.04 0.32 3.21; Zr -2.04 -1.29 -2.40; O -1.73 -2.50 1.61; O 0.33 -3.46 -0.81; O -0.29 -1.31 -3.40; O 0.12 1.66 -3.51; O 3.48 -0.59 1.66; O 2.26 2.99 -1.28"}}, "barrier_to_diffusion_eV": {"r²SCAN+rVV10": 2.33, "rev-vdW-DF2": 2.3, "PBE0-D3(BJ)": 2.15, "r²SCAN": 2.31}, "the_step_across_that_top_in_r²SCAN+rVV10": {"gas's_move_Å": 4.7, "film's_largest_move_Å": 0.5, "smallest_ring_found_that_the_gas_passes_through": "Zr₂Si₃O₅", "top_above_the_minima_on_its_two_sides,_at_the_relaxations'_settings_eV": [2.32, 2.29]}}, "cell 2": {"search": "The potential tried 74 windows and relaxed 55 hops among 36 sites, in 28,578 force calls. The path repeats after 11.0 Å. DFT was run at 2 of its 5 tops, and at 5 of rival paths.", "highest_top": {"energy_above_the_free_gas_eV": {"r²SCAN+rVV10": 2.96, "rev-vdW-DF2": 3.08, "PBE0-D3(BJ)": 2.93, "r²SCAN": 3.23}, "r²SCAN+rVV10": {"it_is": "a converged saddle", "zero-point_energy_above_the_free_gas's_eV": 0.03, "gas's_wavenumbers_per_cm": [230, 330], "nearest_contacts_Å": "Ar···O 2.47, Ar···O 2.54, Ar···O 2.59, Ar···Si 2.64, Ar···O 2.65, Ar···Si 2.76", "gas's_Bader_charge": -0.02, "from_its_centre_to_the_untouched_film's_nearest_atom_Å": 1.46, "film's_largest_move_Å": "O 1.18", "film's_strain_energy_eV": 1.38, "film's_bonds_changed": {"broken": {"Zr–O": 1}, "made": {"Zr–O": 1}}, "film's_atoms_within_4_Å_of_that_centre": "O -1.05 -2.05 -0.90; O -1.69 -0.88 1.67; O 2.02 1.55 -0.50; Si 0.99 2.41 0.41; O 0.06 2.00 1.74; Si -1.64 -2.13 0.62; O 1.00 0.02 -2.57; Si 2.28 0.33 -1.59; O -0.30 2.82 -0.50; O 2.64 -1.03 -0.76; O -0.57 -3.00 1.47; O 1.52 -0.71 3.18; Si -0.42 -3.15 -1.84; Zr -0.22 -1.68 3.28; Zr -1.74 3.20 1.20"}}, "barrier_to_diffusion_eV": {"r²SCAN+rVV10": 3.08, "rev-vdW-DF2": 3.09, "PBE0-D3(BJ)": 3.0, "r²SCAN": 3.1}, "the_step_across_that_top_in_r²SCAN+rVV10": {"gas's_move_Å": 4.6, "film's_largest_move_Å": 1.0, "smallest_ring_found_that_the_gas_passes_through": "Zr₃Si₄O₇", "top_above_the_minima_on_its_two_sides,_at_the_relaxations'_settings_eV": [3.11, 1.21]}}, "cell 3": {"search": "The potential tried 74 windows and relaxed 31 hops among 33 sites, in 25,896 force calls. The path repeats after 11.2 Å. DFT was run at 1 of its 4 tops, and at 5 of rival paths.", "highest_top": {"energy_above_the_free_gas_eV": {"r²SCAN+rVV10": 3.9, "rev-vdW-DF2": 4.04, "PBE0-D3(BJ)": 3.8, "r²SCAN": 4.17}, "r²SCAN+rVV10": {"it_is": "a converged saddle", "zero-point_energy_above_the_free_gas's_eV": 0.03, "gas's_wavenumbers_per_cm": [220, 280], "nearest_contacts_Å": "Ar···O 2.54, Ar···O 2.64, Ar···O 2.65, Ar···Si 2.77, Ar···O 2.78, Ar···O 2.84", "gas's_Bader_charge": -0.03, "from_its_centre_to_the_untouched_film's_nearest_atom_Å": 0.77, "film's_largest_move_Å": "O 1.92", "film's_strain_energy_eV": 2.72, "film's_bonds_changed": {"broken": {"Zr–O": 1}, "made": {"Zr–O": 2}}, "film's_atoms_within_4_Å_of_that_centre": "O -2.33 0.81 0.59; O 0.65 -0.62 -2.48; O 1.55 -1.07 1.86; Si 1.53 0.68 -2.21; O -1.18 -0.97 2.33; O 0.60 1.98 -1.94; Zr -1.30 -1.10 -2.28; O 2.60 0.66 -0.95; Si 0.37 -0.55 2.81; O 0.34 1.07 2.76; Si -2.51 -0.29 1.71; Zr 3.14 -0.69 0.70; O -2.32 0.79 -2.22; O -0.87 -2.95 -1.66; Zr -2.91 2.15 -0.74; O 2.87 -2.29 -0.58; O -3.21 -1.58 -1.26"}}, "barrier_to_diffusion_eV": {"r²SCAN+rVV10": 3.44, "rev-vdW-DF2": 3.42, "PBE0-D3(BJ)": 3.32, "r²SCAN": 3.42}, "the_step_across_that_top_in_r²SCAN+rVV10": {"gas's_move_Å": 6.0, "film's_largest_move_Å": 0.7, "smallest_ring_found_that_the_gas_passes_through": "Zr₃Si₃O₆", "top_above_the_minima_on_its_two_sides,_at_the_relaxations'_settings_eV": [3.02, 2.88]}}, "cell 4": {"search": "The potential tried 71 windows and relaxed 8 hops among 28 sites, in 9,758 force calls. The path repeats after 11.2 Å. DFT was run at 1 of its 5 tops, and at 0 of rival paths.", "highest_top": {"energy_above_the_free_gas_eV": {"r²SCAN+rVV10": 2.14, "rev-vdW-DF2": 2.17, "PBE0-D3(BJ)": 2.31, "r²SCAN": 2.45}, "r²SCAN+rVV10": {"it_is": "a converged saddle", "zero-point_energy_above_the_free_gas's_eV": 0.03, "gas's_wavenumbers_per_cm": [220, 300], "nearest_contacts_Å": "Ar···O 2.60, Ar···O 2.62, Ar···O 2.69, Ar···Si 2.72, Ar···O 2.73, Ar···Si 2.78", "gas's_Bader_charge": -0.01, "from_its_centre_to_the_untouched_film's_nearest_atom_Å": 1.68, "film's_largest_move_Å": "O 0.95", "film's_strain_energy_eV": 0.88, "film's_bonds_changed": "none", "film's_atoms_within_4_Å_of_that_centre": "O -0.36 -0.58 -2.51; O 0.27 0.30 2.59; O 2.23 -0.72 -1.33; Si 1.71 -0.31 2.09; O -2.27 0.57 1.41; Si -1.09 0.87 -2.40; O -2.26 1.08 -1.25; O 1.70 -1.79 1.40; Si -1.30 -0.08 2.53; O 0.05 2.00 -2.06; O 2.46 0.84 1.26; Si 1.10 -1.33 -2.36; O -1.35 -1.67 2.20; Si -2.70 1.64 0.31; O -1.63 -2.83 -0.82; O 0.96 -2.90 -2.09; O -2.17 3.09 0.71; Si 3.65 -1.39 -0.84"}}, "barrier_to_diffusion_eV": {"r²SCAN+rVV10": 2.25, "rev-vdW-DF2": 2.21, "PBE0-D3(BJ)": 2.34, "r²SCAN": 2.29}, "the_step_across_that_top_in_r²SCAN+rVV10": {"gas's_move_Å": 5.7, "film's_largest_move_Å": 1.0, "smallest_ring_found_that_the_gas_passes_through": "ZrSi₆O₇", "top_above_the_minima_on_its_two_sides,_at_the_relaxations'_settings_eV": [0.45, 2.25]}}, "cell 5": {"search": "The potential tried 71 windows and relaxed 10 hops among 24 sites, in 7,985 force calls. The path repeats after 11.8 Å. DFT was run at 1 of its 6 tops, and at 0 of rival paths.", "highest_top": {"energy_above_the_free_gas_eV": {"r²SCAN+rVV10": 1.66, "rev-vdW-DF2": 1.81, "PBE0-D3(BJ)": 1.76, "r²SCAN": 1.97}, "r²SCAN+rVV10": {"it_is": "a converged saddle", "zero-point_energy_above_the_free_gas's_eV": 0.02, "gas's_wavenumbers_per_cm": [130, 270], "nearest_contacts_Å": "Ar···O 2.57, Ar···O 2.63, Ar···O 2.70, Ar···O 2.86, Ar···Si 3.00, Ar···O 3.07", "gas's_Bader_charge": -0.01, "from_its_centre_to_the_untouched_film's_nearest_atom_Å": 1.83, "film's_largest_move_Å": "O 1.34", "film's_strain_energy_eV": 1.0, "film's_bonds_changed": {"broken": {"Zr–O": 1}, "made": {"Zr–O": 3}}, "film's_atoms_within_4_Å_of_that_centre": "O -0.76 -1.16 2.16; O 0.39 0.43 -2.57; O 0.03 2.57 -0.81; O 0.56 -2.80 0.26; Si 0.12 -2.44 1.74; O 1.39 1.96 1.92; Si 0.12 2.03 -2.31; O 2.74 -0.73 -1.81; Si 1.65 -0.49 -2.98; Zr -2.68 -0.68 2.39; Zr 0.70 3.51 0.84; O -3.23 -0.69 -2.13; O -1.20 -2.22 -3.02"}}, "barrier_to_diffusion_eV": {"r²SCAN+rVV10": 1.32, "rev-vdW-DF2": 1.4, "PBE0-D3(BJ)": 1.37, "r²SCAN": 1.35}, "the_step_across_that_top_in_r²SCAN+rVV10": {"gas's_move_Å": 4.7, "film's_largest_move_Å": 0.2, "smallest_ring_found_that_the_gas_passes_through": "Zr₅Si₄O₉", "top_above_the_minima_on_its_two_sides,_at_the_relaxations'_settings_eV": [1.21, 1.05]}}}, "run_times": ["r²SCAN+rVV10 relaxation and vibrations of the free gas, in VASP (1 atoms): 98 s on 16 vCPUs (Intel Xeon).", "single points in r²SCAN+rVV10, then rev-vdW-DF2, then r²SCAN, then PBE0-D3(BJ), in VASP, 16 runs (1 to 109 atoms): 177 to 3,586 s each on 16 vCPUs (AMD EPYC, Intel Xeon).", "r²SCAN+rVV10 relaxation of the film alone, in VASP, 11 runs (108 atoms): 250 to 1,412 s each on 16 vCPUs (AMD EPYC, Intel Xeon).", "the search for sites and paths with the learned potential PET-MAD-S 1.6, 5 runs (109 atoms): 1,048 to 3,851 s each on 16 vCPUs (AMD EPYC).", "r²SCAN+rVV10 relaxation of the gas at a site, in VASP, 12 runs (109 atoms): 173 to 445 s each on 16 vCPUs (AMD EPYC, Intel Xeon).", "r²SCAN+rVV10 search for the saddle at a top, in VASP, 21 runs (109 atoms): 472 to 1,073 s each on 16 vCPUs (AMD EPYC, Intel Xeon).", "r²SCAN+rVV10 relaxations from both sides of the highest top, in VASP, 5 runs (109 atoms): 1,216 to 2,927 s each on 16 vCPUs (AMD EPYC).", "single points in r²SCAN+rVV10, in VASP, 10 runs (108 atoms): 301 to 501 s each on 16 vCPUs (AMD EPYC, Intel Xeon).", "r²SCAN+rVV10 vibrations of the gas in the held film, in VASP, 10 runs (109 atoms): 454 to 830 s each on 16 vCPUs (AMD EPYC, Intel Xeon)."]}